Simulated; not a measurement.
{"formula": "LiSrPdF6", "space_group": "C2", "property": "effective masses", "method": {"name": "r²SCAN without spin–orbit coupling or phonons, as the bare bands' conductivity masses, averaged over each edge's carriers at 300 K", "program": "The DFT code and BoltzTraP2 26.3.1"}, "notes": ["A carrier's mass is the harmonic mean over directions.", "The distance to the next band is the least at one k-point, among the states within 0.1 eV of the edge.", "A density-of-states mass is that of one band with both spins which would hold as many carriers.", "The moments are held in their order, which a real crystal may have lost at 300 K. Another order, even of nearly the same energy, can halve or double a heavy mass.", "Values are capped at 50 mₑ. A heavier mass is only rough, and the interpolation's noise can make it far too light.", "Coordinates of k are in the reciprocal axes of the conventional cell.", "The remaining notes are on the crystal's structure and ground state.", "r²SCAN can choose the wrong magnetic order, or give one to a crystal that really has none."], "caution": "Some of these results are doubtful; see the notes after them.", "values": {"electron_mass_mₑ": 11, "electron_masses_by_direction_mₑ": {"at 12° from [101]": 6.4, "at 11° from [10−1]": 12, "along b": 26}, "electron_density_of_states_mass_mₑ": 7.7, "effective_density_of_conduction_states_at_300_K_per_cm3": 5.3e+20, "conduction_bottom_at": "near k = (0.45, 0, 0.39)", "distance_to_the_next_conduction_band_of_its_spin_eV": 4.72, "distance_to_the_conduction_bottom_of_the_other_spin_eV": 0.54, "hole_mass_mₑ": 25, "hole_masses_by_direction_mₑ": {"along b": 17, "along [10−1]": 20, "at 2° from [101]": "over 50"}, "hole_density_of_states_mass_mₑ": 17, "effective_density_of_valence_states_at_300_K_per_cm3": 1.8e+21, "valence_top_at": "zone-boundary point k = (0, 0, 0.5)", "distance_to_the_next_valence_band_of_its_spin_eV": 1.31, "distance_to_the_valence_top_of_the_other_spin_eV": 1.2}, "structure": {"cell": {"a": 5.14, "b": 9.368, "c": 5.284, "beta": 91.48}, "sites": [["Li", "2a", 0, 0, 0], ["Sr", "2b", 0, 0.65, 0.5], ["Pd", "2a", 0, 0.3226, 0], ["F", "4c", 0.1398, 0.1538, 0.7849], ["F", "4c", 0.1855, 0.4742, 0.783], ["F", "4c", 0.1871, 0.8313, 0.7917]], "relaxed_in": "r²SCAN", "starting_structure": "a calculated one from the Alexandria database"}, "ground_state": {"method": "r²SCAN", "program": "dft", "energy_above_hull_meV_per_atom": 40, "magnetic_order": "ferromagnetic", "kind_of_order_is_decided_in_this_method": false}, "notes_on_the_results": {"notes": ["Holes, whose edge lies at the zone-boundary point k = (0, 0, 0.5): 16.9 mₑ along b, 20.0 along [10−1] and 110 at 2° from [101], with a harmonic mean of 25.3. Their density-of-states mass, that of one band with both spins which would hold as many carriers as all their valleys do, is 17.5 mₑ. At the edge's own wavevector, the next band of its spin lies 1.50 eV lower. Among the states within 0.1 eV of the edge, that vertical distance falls to about 1.31 eV. The other spin's edge lies about 1.20 eV lower.", "The gap of these bands, 0.90 eV, is well under HSE06's, 2.62, so their edges may be other states than the real ones, or have other shapes.", "The remaining notes are on the crystal's structure and ground state.", "The crystal's relaxation began in space group P312 with 9 atoms in the primitive cell, and didn't keep that symmetry.", "The magnetic order is undecided, since the lowest states are too close to rank with confidence.", "Without a U, the gap in r²SCAN of a compound with moments on an open d shell can be several times too narrow."], "on_the_method": {"known_error": "We have no test on magnets or on bands as narrow as its electrons' and holes', whose masses depend strongly on the functional, and whose real carriers often hop as small polarons."}}, "run_times": {"this_property": ["r²SCAN single point with band energies, 4 runs (9 atoms, 300 k-points, spin-polarised): from 23 s (bands at 129 k-points) to 45 s (bands at 255 k-points) on 16 vCPUs (Intel Xeon), summing to 2.3 min.", "BoltzTraP2, band interpolation and Boltzmann transport (9 atoms, 2 bands, 344 irreducible k-points): 3 s on 4 vCPUs (AMD EPYC).", "Together these used 37 vCPU-minutes."]}}